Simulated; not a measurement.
{"formula": "NaLi4AuO4", "space_group": "C2/m", "property": "refractive index and optical absorption", "method": {"name": "r²SCAN by independent particles, moved to HSE06's gap, without excitons, local fields, phonons or spin–orbit coupling", "program": "dft", "known_error": "In our tests on 54 crystals with direct gaps over 1.2 eV, it missed the refractive index measured below the gap by 3% on average, while Abbe numbers were about a quarter too high, and absorption near the edge was often only half the measured."}, "notes": ["If p, d or f levels of Au form a band edge, spin–orbit coupling mixes them, which can brighten a weak or forbidden transition, though not one that parity forbids, and can shrink the spread between polarisations.", "If this gap lies between the filled and the empty d levels of Au, excitations within that shell can absorb light far below it.", "The onsets share the error of HSE06's gap. In our one test on a compound with trivalent Cu, Ag or Au, the mixed-valent AgO, HSE06's gap was a few tenths of an eV narrower than the measured one, though it often overstates other metals' gaps between d levels.", "Coordinates of k are in the reciprocal axes of the conventional cell.", "The remaining notes are on the crystal's structure and ground state.", "In our tests on compounds of Rh, Ir, Pd, Pt or Au with oxygen or a halogen, the gap in r²SCAN was typically 30 to 50% narrower than HSE06's, which may itself be too wide."], "caution": "Some of these results are doubtful; see the notes after them.", "structure": {"cell": {"a": 4.748, "b": 9.73, "c": 4.748, "beta": 99.46}, "sites": [["Na", "2a", 0, 0, 0], ["Li", "4g", 0, 0.2785, 0], ["Li", "4h", 0, 0.2132, 0.5], ["Au", "2d", 0, 0.5, 0.5], ["O", "8j", 0.2236, 0.349, 0.7356]], "relaxed_in": "r²SCAN", "starting_structure": "a calculated one, made by putting other elements into a structure from the Materials Project or the Crystallography Open Database and relaxing it with the learned potential PET-OMat"}, "values": {"refractive_index_at_long_wavelengths": 1.91, "electronic_permittivity": 3.64, "refractive_index_at_589_nm": 1.97, "refractive_index_at_589_nm_by_polarisation": {"at 40° from a": 1.71, "at 50° from c": 2.07, "along b": 2.11}, "birefringence_at_long_wavelengths": 0.345, "birefringence_at_589_nm": 0.399, "abbe_number": 20, "onset_of_direct_absorption_at_1_per_μm_eV": 3.83, "onset_above_band_gap_eV": 0.4, "onset_of_direct_absorption_at_10_per_μm_eV": 4.32, "direct_absorption_at_589_nm_per_μm": 0, "efficiency_of_an_ideal_solar_cell_0.5_μm_thick_by_direct_absorption_percent": 0.5}, "ground_state": {"method": "r²SCAN", "program": "dft", "energy_above_hull_meV_per_atom": 3, "magnetic_order": "none"}, "notes_on_the_results": {"notes": ["Every transition is moved up by 1.32 eV, which makes the least direct gap 3.42 eV, as in HSE06. That is also its band gap.", "The transition across r²SCAN's least direct gap, at the zone-boundary point k = (0, 1, 0.5), is forbidden or nearly so: its Kane energy 2|p|²/m is under 0.01 eV. The first transition at that point whose mean Kane energy is 1 eV or more lies 1.91 eV higher.", "Direct absorption that is under 1 per μm, but can still matter in a thick piece, begins at the least direct gap of 3.42 eV.", "Some polarisation reaches 1 per μm at 3.73 eV, and at 4.17 eV all of them do, a spread of 0.45 eV. The first polarisation lies at 34° from a and the last at 24° from c, 90° apart.", "Up to 10 eV, the mean ε₂, smoothed by 0.1 eV, has peaks of 3.0 at 5.4 eV, 6.9 at 6.5 eV and 2.4 at 8.8 eV.", "Spin–orbit coupling, which is left out, widens the least direct gap by 0.07 eV, and may move the onsets by as much.", "In hindsight, the test on AgO probably shows no error of HSE06's."]}, "run_times": {"this_property": ["HSE06 single point with band energies (10 atoms, 90 k-points, bands at 5 k-points): 7 s on 16 vCPUs (AMD EPYC).", "r²SCAN single point with independent-particle optics (10 atoms, 160 k-points, 80-point k-mesh for the optics, 59 bands, k·p interpolation between the k-points): 33 s on 4 vCPUs (Intel Xeon).", "r²SCAN single point with independent-particle optics (10 atoms, 160 k-points, 1 k-point for the optics, 14 empty bands): 15 s on 4 vCPUs (Intel Xeon).", "Together these used 5.1 vCPU-minutes."]}}